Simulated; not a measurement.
{"material": "amorphous Zr₄₃Si₃₁Ta₂₆ oxide", "family": "amorphous high-κ oxides", "design": {"base": "Zr", "second": "Ta", "second_percent": 26, "third": "Si", "third_percent": 31, "fourth": null, "fourth_percent": 0, "nitrogen": 0}, "nominal_atomic_percent": {"O": 68.05, "Si": 9.9, "Ta": 8.31, "Zr": 13.74}, "method": "One cell of this glass, which learned potentials quenched from the melt and DFT then relaxed. One cell's values scatter about the glass's. Springs kept the hot anions from pairing. So fast a quench leaves more disorder than a real glass has, and the composition may really crystallise or unmix. VASP then calculated the cells in r²SCAN+rVV10 at one k-point, without spin. A cell counts as relaxed if no force is over 0.15 eV/Å. A learned potential proposes how the ions follow a strain or a field, and directions in which it slides are pinned. That can leave one cell's modulus a fifth too high. The moduli are Voigt's averages, an upper bound. Neighbours are counted within 1.32 times the cation's usual distance to its three nearest anions, and their means are over the cations. The mean bond length averages each kind of bond's median. The formation energy is from the elements' crystals and molecules, whose runs had their own cutoff and k-meshes, with no correction. The electrons' responses are plain r²SCAN's. The spectrum is of independent electrons on a finer mesh, with the empty bands raised by HSE06's shift. Tauc's line is fitted where α is 30,000 to 200,000 per cm, and no gap is given where it ends well below the cells' lowest transitions. The index is at 633 nm, from ε∞ in a finite field, with that spectrum's dispersion.", "check_against_measurements": {"summary": "Against measurements on dense films and bulk glasses of oxides and oxynitrides, this method's mean error, and its root-mean-square error in a change, were: density 1% low and 5% (45 cases); Young's modulus 18% low and 21% (29 cases); index 1% high and 3% (34 cases); dielectric constant κ 3% low and 37% (76 cases); Tauc gap 13% low and 23% (31 cases, and 1 with no value). Over amorphous materials of all sorts, they were 1% high and 2% for 50 bond lengths, and 1% high and 13% for 53 coordination numbers. No formation energy or thermal conductivity was compared.", "properties": {"density": {"bar": "met", "least_change_taken_as_resolved": "12%"}, "Young's modulus": {"bar": "missed, with an error in a change of 21% (23% among films), against a bar of 11% and 64% for predicting no change", "least_change_taken_as_resolved": "26%"}, "refractive index": {"bar": "missed, with an error in a change of 4.1% among films, against a bar of 3.5% and 19% for predicting no change", "least_change_taken_as_resolved": "7%"}, "dielectric constant κ": {"bar": "missed, with an error in a change of 37% (45% among films), against a bar of 15% and 90% for predicting no change", "least_change_taken_as_resolved": "57%"}, "Tauc gap": {"bar": "missed, with an error in a change of 23%, against a bar of 9% and 39% for predicting no change", "least_change_taken_as_resolved": "26%"}, "mean bond length": {"bar": "missed, with an error in a change of 2.7% among films, against a bar of 2% and 22% for predicting no change", "least_change_taken_as_resolved": "4%"}, "mean coordination number": {"bar": "missed, with an error in a change of 13% (15% among films), against a bar of 10% and 69% for predicting no change", "least_change_taken_as_resolved": "17%"}}}, "known_limit": "In the comparison with measurements, five of nine films with much La or Zr had a calculated κ of 1.6 to 1.8 times the measured one, though two of LaLuO₃ had a third too little. So a rise in κ that comes from adding either may not be real.", "atoms_in_the_cell": {"O": 68, "Si": 10, "Ta": 8, "Zr": 14}, "density_g_per_cm3": 4.896, "youngs_modulus_gpa": 77.124, "mean_coordination": 5.188, "mean_bond_length_angstrom": 1.943, "formation_energy_ev_per_atom": -3.228, "static_dielectric_constant": 11.579, "refractive_index": 1.905, "tauc_gap_ev": 5.297, "bulk_modulus_gpa": 67.895, "shear_modulus_gpa": 29.421, "electronic_dielectric_constant": 3.521, "hse06_gap_between_levels_at_gamma_ev": 5.239, "failures": [], "structure_from_the_learned_potential": {"cubic_cell_side_angstrom": 11.164, "positions_angstrom": {"O": [[3.004, 8.726, 4.282], [0.612, 0.511, 6.986], [5.735, 3.189, 8.762], [8.245, 6.653, 10.899], [2.928, 10.511, 7.453], [3.237, 4.654, 7.597], [1.839, 0.337, 4.394], [10.722, 10.418, 2.984], [7.894, 8.073, 3.938], [10.506, 3.179, 6.426], [9.571, 8.116, 8.738], [4.32, 4.473, 2.137], [3.232, 2.105, 8.221], [8.949, 10.618, 9.178], [0.918, 2.688, 3.445], [0.675, 5.428, 3.725], [5.165, 8.889, 5.811], [1.792, 5.211, 1.455], [7.923, 9.129, 7.047], [1.506, 8.722, 1.259], [1.741, 1.752, 10.326], [5.914, 10.014, 2.033], [8.101, 1.826, 8.29], [7.014, 0.087, 11.094], [7.149, 8.772, 9.593], [0.622, 7.898, 3.569], [6.981, 1.491, 5.436], [7.414, 4.028, 6.871], [0.856, 8.982, 7.151], [5.532, 5.794, 5.63], [3.767, 10.256, 10.962], [5.924, 7.883, 0.529], [5.02, 7.372, 3.569], [5.635, 0.003, 7.763], [9.864, 9.685, 5.359], [9.205, 0.906, 1.163], [6.214, 6.084, 8.158], [3.687, 6.479, 9.944], [10.261, 6.955, 5.473], [6.203, 3.806, 4.053], [10.307, 2.341, 9.551], [4.479, 1.7, 10.683], [1.08, 10.338, 9.345], [6.858, 5.829, 2.348], [0.971, 4.221, 9.793], [3.705, 2.2, 3.425], [3.467, 3.839, 10.197], [3.277, 7.84, 7.226], [4.772, 2.741, 6.191], [4.824, 8.773, 9.105], [10.146, 1.162, 4.356], [8.369, 9.334, 1.351], [9.784, 6.655, 2.05], [1.273, 0.289, 1.503], [1.625, 6.796, 5.799], [3.394, 5.402, 4.29], [7.937, 6.501, 6.301], [6.523, 1.416, 2.577], [9.576, 5.103, 8.808], [4.654, 0.246, 4.625], [7.45, 2.678, 10.851], [2.217, 2.975, 5.87], [1.239, 6.578, 8.404], [0.066, 6.794, 10.897], [5.869, 5.078, 10.893], [8.176, 10.819, 3.67], [0.017, 2.808, 0.804], [3.405, 10.615, 2.657]], "Si": [[9.691, 10.758, 4.207], [3.293, 0.672, 3.766], [1.659, 7.605, 7.25], [0.435, 6.698, 4.66], [3.387, 3.13, 6.939], [1.3, 10.451, 7.745], [3.215, 2.261, 9.843], [0.44, 2.825, 10.425], [6.73, 5.535, 6.732], [8.346, 9.232, 8.617]], "Ta": [[7.65, 10.995, 1.841], [5.767, 2.013, 4.135], [5.38, 5.37, 3.338], [8.697, 8.074, 5.576], [5.736, 3.272, 10.566], [9.736, 6.626, 9.839], [2.51, 5.292, 9.231], [4.584, 9.643, 7.487]], "Zr": [[11.011, 1.429, 2.257], [4.886, 9.412, 3.695], [3.843, 7.071, 5.348], [8.001, 7.377, 1.803], [0.563, 6.736, 1.719], [9.212, 3.453, 7.786], [5.697, 9.696, 10.948], [2.348, 4.184, 3.036], [5.785, 6.822, 9.943], [8.659, 1.117, 10.213], [0.568, 1.904, 5.523], [6.331, 1.862, 7.295], [1.9, 10.309, 11.141], [1.501, 9.693, 3.105]]}}, "structure_relaxed_by_dft": {"cubic_cell_side_angstrom": 11.156, "positions_angstrom": {"O": [[3.016, 8.7, 4.265], [0.611, 0.521, 6.968], [5.743, 3.188, 8.788], [8.253, 6.664, 10.876], [2.926, 10.499, 7.456], [3.248, 4.669, 7.605], [1.835, 0.333, 4.389], [10.711, 10.412, 2.993], [7.871, 8.085, 3.934], [10.501, 3.192, 6.42], [9.558, 8.104, 8.696], [4.337, 4.43, 2.117], [3.252, 2.112, 8.213], [8.966, 10.606, 9.176], [0.928, 2.681, 3.441], [0.682, 5.426, 3.704], [5.168, 8.867, 5.802], [1.808, 5.215, 1.42], [7.886, 9.139, 7.042], [1.513, 8.711, 1.265], [1.742, 1.743, 10.305], [5.91, 10.01, 2.023], [8.078, 1.816, 8.3], [7.004, 0.107, 11.085], [7.144, 8.774, 9.596], [0.617, 7.903, 3.572], [6.973, 1.473, 5.461], [7.407, 4.02, 6.868], [0.858, 8.974, 7.117], [5.522, 5.76, 5.613], [3.751, 10.246, 10.946], [5.922, 7.885, 0.535], [5.036, 7.356, 3.561], [5.618, 11.15, 7.794], [9.856, 9.682, 5.376], [9.197, 0.902, 1.164], [6.178, 6.061, 8.148], [3.688, 6.491, 9.951], [10.248, 6.947, 5.469], [6.235, 3.804, 4.054], [10.3, 2.334, 9.539], [4.48, 1.687, 10.687], [1.051, 10.323, 9.323], [6.864, 5.817, 2.337], [0.963, 4.215, 9.784], [3.71, 2.198, 3.437], [3.469, 3.837, 10.192], [3.276, 7.834, 7.213], [4.778, 2.755, 6.183], [4.817, 8.75, 9.107], [10.132, 1.171, 4.357], [8.361, 9.343, 1.349], [9.78, 6.68, 2.032], [1.267, 0.276, 1.5], [1.629, 6.779, 5.785], [3.4, 5.402, 4.247], [7.912, 6.503, 6.297], [6.507, 1.414, 2.593], [9.555, 5.089, 8.804], [4.649, 0.237, 4.64], [7.466, 2.699, 10.856], [2.218, 2.995, 5.871], [1.225, 6.575, 8.395], [0.09, 6.796, 10.877], [5.872, 5.085, 10.899], [8.16, 10.816, 3.68], [0.032, 2.807, 0.807], [3.413, 10.601, 2.66]], "Si": [[9.677, 10.753, 4.22], [3.298, 0.667, 3.77], [1.654, 7.591, 7.235], [0.429, 6.69, 4.649], [3.391, 3.151, 6.938], [1.292, 10.443, 7.725], [3.223, 2.254, 9.838], [0.442, 2.818, 10.415], [6.717, 5.518, 6.726], [8.337, 9.231, 8.61]], "Ta": [[7.633, 11.006, 1.853], [5.758, 2.018, 4.166], [5.388, 5.35, 3.326], [8.679, 8.074, 5.576], [5.735, 3.271, 10.602], [9.748, 6.624, 9.816], [2.508, 5.296, 9.25], [4.575, 9.612, 7.486]], "Zr": [[10.992, 1.428, 2.261], [4.9, 9.392, 3.697], [3.842, 7.051, 5.336], [7.987, 7.388, 1.785], [0.575, 6.749, 1.704], [9.2, 3.443, 7.785], [5.687, 9.705, 10.94], [2.347, 4.179, 3.001], [5.786, 6.82, 9.937], [8.653, 1.116, 10.213], [0.569, 1.921, 5.513], [6.306, 1.845, 7.321], [1.878, 10.291, 11.122], [1.5, 9.691, 3.109]]}}, "run_times": ["melt and quench on the learned potential PET-MAD-S 1.6 (with VASP's single points, to correct its pressure), 6 runs (97 to 101 atoms): 6,106 to 6,948 s each on 4 vCPUs (AMD EPYC).", "r²SCAN+rVV10 relaxation in VASP, 6 runs (97 to 101 atoms): 242 to 1,680 s each on 16 vCPUs (AMD EPYC, Intel Xeon).", "r²SCAN response to a field in VASP, 4 runs (97 to 100 atoms): 1,024 to 3,305 s each on 16 vCPUs (AMD EPYC, Intel Xeon).", "r²SCAN+rVV10 force constants in VASP, 4 runs (97 to 100 atoms): 475 to 877 s each on 16 vCPUs (AMD EPYC).", "r²SCAN+rVV10 elastic constants in VASP, 6 runs (97 to 101 atoms): 806 to 1,534 s each on 16 vCPUs (AMD EPYC, Intel Xeon).", "HSE06 levels in VASP, 4 runs (97 to 100 atoms): 160 to 315 s each on 16 vCPUs (AMD EPYC).", "r²SCAN optical spectrum in VASP, 4 runs (97 to 100 atoms): 620 to 913 s each on 16 vCPUs (AMD EPYC)."]}